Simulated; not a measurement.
{"material": "amorphous SiO₂/largely crystalline HfO₂ with an oxide layer of 75% Li and 25% Pb", "family": "dipole layers between amorphous silica and largely crystalline hafnia", "design": {"dopant": "Li", "codopant": "Pb", "share": 25}, "added_cations_1e14_per_cm2": {"Li": 5.44, "Pb": 1.81}, "method": "Learned potentials made this structure. NEP89 quenched the two films, and PET-MAD relaxed them, and then, with every mass set to 25 u, melted the middle of the stack at 5000 K, held it at 3200 K for 4.5 ps, cooled it to 1400 K in 9 ps and then to 100 K, and relaxed it. r²SCAN at 500 eV (PAW, Γ point, dipole correction) then relaxed it for up to 12 steps, towards 0.12 eV/Å. Atoms tagged 0 stayed where the potentials put them, and those tagged 2 moved as one body. The undoped stacks' and crystalline oxides' values were calculated beforehand in the DFT code, with the same PAW files. A threshold shift is the vacuum step of a blank, which is the same stack with a layer of HfO₂, less this stack's.", "check_against_measurements": "This method missed its check: for six elements, differences between mean shifts were 0.32 V off, where 0.25 was allowed and predicting no change gives 0.44. That supports a large change's direction, and not its size. The other quantities are unchecked. No measured shift was compared for Li. No measured shift was compared for Pb.", "limits": "There is no silicon channel, gate metal or fixed charge, and the layer was put at the interface by hand. The potentials have no explicit long-range electrostatics. PET-MAD's energies favour large dipoles more than r²SCAN's do, so it probably exaggerates differences between layers. The slab's free faces can set its gap. The melt's height is fixed by an assumed volume for each oxide, which the added thickness mostly repeats.", "note": "This is one small glass. Its step scatters from glass to glass by 0.6 to 1.2 V, depending on the layer, so only the mean of many is a prediction. A state's shares are as the DFT code divides it among the atoms, and another division would give other shares.", "zero_of_the_shifts": "The blank only adds HfO₂ to HfO₂, which should shift nothing, yet its vacuum step lies 0.26 ± 0.05 V from that of the stack with no layer, for an unknown cause. So the zero of these shifts is unsure by about that much, and those from the blank were mostly more negative than the measured ones.", "threshold_shift_of_all_cells_V": {"mean": -0.996, "standard_error": 0.079, "cells": 126, "mean_from_the_stack_with_no_layer": -0.726}, "r2SCAN": {"vacuum_step_hafnia_less_silica_eV": 0.639, "slab_gap_eV": 4.043, "highest_filled_state_shares": {"Si": 0.0, "O": 0.94, "Hf": 0.06, "Pb": 0.0, "Li": 0.0}, "lowest_empty_state_shares": {"Si": 0.03, "O": 0.42, "Hf": 0.05, "Pb": 0.46, "Li": 0.05}, "threshold_shift_V": -1.035, "largest_force_left_eV_per_angstrom": 0.099, "dopants": {"Li": {"effective_coordination_number": 3.76, "oxygen_bond_angstrom": 1.999, "share_of_its_oxygens_on_Si": 0.35, "share_of_its_oxygens_on_Hf": 0.9}, "Pb": {"effective_coordination_number": 3.68, "oxygen_bond_angstrom": 2.381, "share_of_its_oxygens_on_Si": 0.5, "share_of_its_oxygens_on_Hf": 0.75}}, "Si_O_Si_bridges": 41, "oxygens_on_one_Si": 14, "O_O_bonds": 0}, "structure_from_the_learned_potentials": {"cell_angstrom": [10.5, 10.5, 29.0], "elements": "Si O O Si Si Si Si O O Si Si O Si O O O O O O Si O O Si O O O O Si O Si O Si O O O O O O Si O O O Si O Si O Si Si O Si O Si Si O O Si O O O O O O O Si O Si O O O O O O O O O O Hf O O O O O O Hf Hf O Hf Hf Hf Hf O Hf O O Hf Hf Hf O O O O O O Hf Hf O O O O O O O Hf O O Hf O O O O O Hf O Hf O O O O O O O Hf O Hf O Hf Hf O O O Hf O Hf Hf O Pb Li O Pb O Li O O Li Li Li Li", "tags": "1110011111001010100011011001101010001010101110000111001010011011011101011112112112111111121112112111212211211121221112212111221212211211211122111111111111111", "positions_angstrom": [[3.425, 10.186, 11.208], [4.43, 3.098, 13.343], [3.671, 6.55, 12.792], [3.596, 3.694, 6.722], [5.059, 10.08, 8.542], [7.81, 4.658, 12.241], [1.045, 4.673, 15.135], [1.892, 10.265, 10.723], [9.749, 1.66, 13.228], [2.154, 6.075, 12.814], [6.963, 6.134, 8.309], [6.933, 4.547, 8.6], [0.409, 9.644, 10.806], [4.485, 0.013, 5.332], [9.057, 5.703, 12.364], [4.47, 0.942, 7.846], [3.909, 1.086, 11.813], [0.477, 1.61, 7.989], [4.698, 9.013, 7.394], [1.615, 8.083, 7.181], [1.872, 2.341, 12.909], [10.189, 5.634, 9.5], [4.222, 6.594, 6.675], [0.08, 3.583, 11.489], [8.004, 3.648, 10.938], [10.227, 4.294, 7.331], [6.672, 10.283, 8.708], [4.46, 7.955, 12.916], [7.565, 7.181, 15.143], [5.058, 1.201, 6.329], [6.911, 2.629, 15.812], [3.952, 9.093, 5.93], [9.973, 0.011, 9.802], [4.401, 7.62, 5.394], [2.312, 8.982, 5.972], [0.42, 6.954, 7.108], [2.172, 4.973, 14.001], [8.428, 6.353, 7.607], [4.446, 3.93, 9.822], [5.656, 6.439, 7.417], [2.102, 8.153, 17.019], [4.059, 3.789, 8.27], [3.388, 2.55, 12.272], [3.357, 3.459, 10.933], [7.223, 3.278, 9.555], [4.502, 2.638, 5.878], [7.608, 0.792, 7.81], [0.862, 3.185, 7.806], [8.03, 2.126, 8.681], [5.828, 6.466, 10.86], [10.172, 9.782, 12.242], [0.671, 4.657, 10.399], [9.959, 5.845, 7.848], [2.048, 3.235, 6.706], [0.263, 8.059, 10.59], [10.395, 0.1, 8.243], [6.883, 6.943, 9.709], [1.39, 3.783, 9.233], [3.802, 5.15, 6.074], [4.358, 9.778, 9.953], [3.485, 9.182, 12.476], [8.996, 0.065, 7.38], [10.481, 3.774, 14.262], [8.069, 8.456, 14.286], [0.916, 9.347, 7.982], [0.295, 2.838, 12.918], [5.713, 2.897, 10.039], [5.433, 7.826, 11.624], [6.688, 1.162, 6.494], [1.602, 5.604, 11.358], [2.917, 7.122, 7.59], [4.716, 5.522, 10.122], [1.419, 9.814, 14.951], [9.684, 8.224, 14.234], [8.83, 4.63, 16.996], [6.79, 0.225, 23.668], [5.756, 7.344, 16.139], [4.383, 2.796, 16.192], [8.719, 6.002, 22.028], [9.674, 8.267, 16.796], [1.646, 3.95, 16.419], [9.984, 3.961, 21.287], [1.495, 8.375, 19.421], [7.921, 2.803, 17.565], [5.75, 9.807, 18.741], [6.625, 3.339, 19.08], [8.506, 10.125, 17.151], [5.434, 6.294, 19.148], [0.277, 2.247, 20.211], [5.317, 5.802, 22.538], [8.989, 7.177, 19.694], [5.624, 2.306, 20.632], [1.375, 0.605, 19.549], [3.63, 9.393, 22.496], [2.987, 2.924, 17.572], [10.381, 5.925, 20.733], [7.656, 7.58, 21.322], [0.283, 6.004, 15.644], [3.659, 5.001, 18.727], [6.93, 0.823, 18.044], [6.702, 4.803, 23.512], [4.995, 8.234, 14.408], [0.422, 7.503, 21.792], [5.55, 9.844, 22.478], [2.484, 9.972, 18.206], [6.298, 8.173, 19.806], [7.463, 2.668, 21.578], [6.429, 5.857, 20.849], [5.344, 5.517, 15.504], [3.996, 2.375, 19.405], [2.041, 2.465, 21.413], [3.748, 7.159, 20.222], [2.794, 0.537, 21.241], [6.115, 7.872, 22.648], [4.345, 10.164, 17.245], [9.839, 7.532, 12.292], [7.521, 3.948, 13.667], [6.435, 0.257, 20.861], [4.675, 4.089, 21.515], [0.397, 5.935, 18.604], [3.563, 6.533, 23.04], [2.933, 4.006, 20.501], [6.785, 8.922, 17.175], [0.766, 8.037, 15.481], [8.598, 9.259, 21.939], [9.942, 0.793, 21.383], [7.878, 9.985, 14.77], [8.954, 2.389, 23.618], [1.538, 3.415, 19.046], [1.89, 5.628, 21.006], [4.51, 1.279, 22.064], [9.01, 6.538, 17.684], [2.232, 1.152, 17.073], [8.232, 0.918, 22.499], [9.341, 9.94, 18.905], [10.294, 9.367, 20.583], [8.356, 4.044, 22.713], [9.381, 2.817, 18.958], [9.108, 1.406, 16.574], [3.856, 10.094, 19.721], [2.513, 7.661, 21.796], [1.508, 9.592, 21.544], [5.609, 3.744, 14.815], [2.403, 6.816, 18.573], [7.905, 8.354, 12.646], [8.09, 0.301, 12.309], [0.174, 0.093, 13.866], [4.404, 7.349, 17.711], [3.348, 0.337, 15.097], [6.465, 5.502, 11.969], [5.637, 1.368, 16.654], [1.174, 7.265, 13.317], [6.929, 6.338, 17.795], [8.158, 3.65, 20.06], [8.654, 2.233, 14.846], [8.658, 5.126, 14.95], [0.188, 4.08, 17.832]]}, "structure_after_r2SCAN": {"cell_angstrom": [10.5, 10.5, 29.0], "elements": "Si O O Si Si Si Si O O Si Si O Si O O O O O O Si O O Si O O O O Si O Si O Si O O O O O O Si O O O Si O Si O Si Si O Si O Si Si O O Si O O O O O O O Si O Si O O O O O O O O O O Hf O O O O O O Hf Hf O Hf Hf Hf Hf O Hf O O Hf Hf Hf O O O O O O Hf Hf O O O O O O O Hf O O Hf O O O O O Hf O Hf O O O O O O O Hf O Hf O Hf Hf O O O Hf O Hf Hf O Pb Li O Pb O Li O O Li Li Li Li", "tags": "1110011111001010100011011001101010001010101110000111001010011011011101011112112112111111121112112111212211211121221112212111221212211211211122111111111111111", "positions_angstrom": [[3.444, 10.126, 11.181], [4.508, 3.02, 13.262], [3.737, 6.425, 12.682], [3.596, 3.694, 6.722], [5.059, 10.08, 8.542], [7.889, 4.604, 12.206], [1.124, 4.497, 15.08], [1.928, 10.296, 10.674], [9.808, 1.514, 13.145], [2.222, 5.956, 12.778], [6.963, 6.134, 8.309], [6.933, 4.547, 8.6], [0.472, 9.61, 10.768], [4.485, 0.013, 5.332], [9.183, 5.583, 12.312], [4.47, 0.942, 7.846], [3.988, 1.009, 11.768], [0.477, 1.61, 7.989], [4.698, 9.013, 7.394], [1.615, 8.083, 7.181], [1.931, 2.218, 12.854], [10.16, 5.605, 9.506], [4.222, 6.594, 6.675], [0.121, 3.471, 11.452], [8.055, 3.611, 10.894], [10.227, 4.294, 7.331], [6.672, 10.283, 8.708], [4.454, 7.864, 12.876], [7.581, 6.98, 14.92], [5.058, 1.201, 6.329], [7.034, 2.416, 15.693], [3.952, 9.093, 5.93], [9.995, -0.01, 9.806], [4.401, 7.62, 5.394], [2.312, 8.982, 5.972], [0.42, 6.954, 7.108], [2.233, 4.832, 13.929], [8.428, 6.353, 7.607], [4.463, 3.915, 9.823], [5.656, 6.439, 7.417], [2.22, 7.867, 16.893], [4.059, 3.789, 8.27], [3.441, 2.465, 12.229], [3.365, 3.412, 10.911], [7.229, 3.273, 9.546], [4.502, 2.638, 5.878], [7.608, 0.792, 7.81], [0.862, 3.185, 7.806], [8.03, 2.126, 8.681], [5.883, 6.441, 10.867], [10.278, 9.65, 12.221], [0.637, 4.607, 10.4], [9.959, 5.845, 7.848], [2.048, 3.235, 6.706], [0.402, 8.033, 10.484], [10.395, 0.1, 8.243], [6.894, 6.953, 9.694], [1.39, 3.783, 9.233], [3.802, 5.15, 6.074], [4.37, 9.7, 9.929], [3.463, 9.077, 12.413], [8.996, 0.065, 7.38], [10.549, 3.611, 14.212], [8.141, 8.245, 14.101], [0.916, 9.347, 7.982], [0.35, 2.695, 12.86], [5.726, 2.88, 10.028], [5.49, 7.8, 11.635], [6.688, 1.162, 6.494], [1.557, 5.575, 11.342], [2.917, 7.122, 7.59], [4.755, 5.498, 10.137], [1.471, 9.669, 14.946], [9.754, 8.028, 14.138], [8.959, 4.365, 16.872], [6.921, -0.08, 23.531], [5.855, 7.166, 16.042], [4.514, 2.539, 16.067], [8.851, 5.697, 21.891], [9.751, 8.045, 16.692], [1.776, 3.746, 16.317], [10.115, 3.656, 21.149], [1.675, 8.05, 19.313], [8.032, 2.564, 17.449], [5.882, 9.527, 18.656], [6.739, 3.159, 18.951], [8.63, 9.889, 17.076], [5.603, 5.943, 19.002], [0.401, 1.932, 20.076], [5.449, 5.497, 22.4], [9.151, 6.927, 19.571], [5.741, 2.038, 20.514], [1.525, 0.304, 19.415], [3.762, 9.088, 22.359], [3.135, 2.706, 17.466], [10.51, 5.622, 20.608], [7.788, 7.275, 21.184], [0.352, 5.821, 15.596], [3.785, 4.668, 18.575], [7.044, 0.583, 17.96], [6.833, 4.498, 23.374], [4.943, 8.105, 14.383], [0.553, 7.198, 21.654], [5.681, 9.539, 22.34], [2.627, 9.687, 18.067], [6.433, 7.873, 19.669], [7.595, 2.363, 21.441], [6.572, 5.556, 20.709], [5.418, 5.318, 15.457], [4.135, 2.076, 19.276], [2.173, 2.16, 21.275], [3.915, 6.788, 20.113], [2.925, 0.232, 21.103], [6.247, 7.567, 22.511], [4.477, 9.87, 17.102], [10.002, 7.404, 12.185], [7.601, 3.853, 13.603], [6.566, -0.048, 20.723], [4.807, 3.784, 21.377], [0.53, 5.638, 18.487], [3.695, 6.228, 22.902], [3.048, 3.709, 20.386], [6.914, 8.687, 17.063], [0.85, 7.871, 15.395], [8.73, 8.954, 21.802], [10.074, 0.488, 21.246], [7.886, 9.775, 14.558], [9.086, 2.084, 23.48], [1.664, 3.118, 18.931], [2.022, 5.323, 20.868], [4.642, 0.974, 21.927], [9.179, 6.281, 17.567], [2.401, 0.916, 16.988], [8.363, 0.613, 22.361], [9.49, 9.701, 18.798], [10.422, 9.052, 20.472], [8.487, 3.74, 22.576], [9.502, 2.525, 18.828], [9.217, 1.145, 16.433], [3.984, 9.777, 19.585], [2.645, 7.356, 21.658], [1.64, 9.287, 21.407], [5.715, 3.566, 14.744], [2.559, 6.512, 18.444], [8.058, 8.168, 12.448], [8.125, 0.127, 12.267], [0.223, -0.03, 13.867], [4.532, 7.061, 17.622], [3.464, 0.149, 15.029], [6.563, 5.479, 11.942], [5.787, 1.096, 16.522], [1.302, 7.175, 13.305], [7.095, 6.114, 17.649], [8.294, 3.354, 19.941], [8.772, 2.044, 14.766], [8.753, 4.916, 14.87], [0.298, 3.792, 17.742]]}, "run_times": ["melt and quench of 2 cells with the learned potential PET-MAD, 64 runs (157 atoms): 3,296 to 5,521 s each on 4 vCPUs (AMD EPYC, Intel Xeon).", "r²SCAN relaxation, 126 runs (157 atoms): 100 to 691 s each on 16 vCPUs (AMD EPYC, Intel Xeon).", "HSE06 single point, 4 runs (157 atoms): 333 to 671 s each on 16 vCPUs (AMD EPYC, Intel Xeon)."]}